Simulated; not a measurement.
{"formula": "LiAlP4O12", "space_group": "Pbcn", "property": "elastic stiffness", "method": {"name": "r²SCAN, from the stresses under strains of about 1% with the atoms relaxed, at 0 K", "program": "dft", "known_error": "In our tests of r²SCAN on semiconductors and insulators without moments, the bulk modulus was typically 6% from the measured one (167 crystals), and the shear modulus 4%, mostly too high (57)."}, "notes": ["The constants are the independent ones, in Voigt's notation, with x along a and y in the plane of a and b.", "The first three moduli are a polycrystal's, as Hill's means of Reuss's and Voigt's bounds, and they give the sound speeds and the Debye temperature. The hydrostatic bulk modulus is a single crystal's, in the limit of zero pressure. The minimum conductivity is Cahill's estimate of what vibrations alone would carry in the same solid fully disordered, at high temperature, and isn't the crystal's.", "An elastically stable crystal can still have unstable vibrations.", "The remaining notes are on the crystal's structure and ground state.", "The gap in r²SCAN is typically 20 to 30% too narrow, by our tests."], "structure": {"cell": {"a": 12.454, "b": 8.256, "c": 8.942}, "sites": [["Li", "4c", 0, 0.0071, 0.25], ["Al", "4c", 0, 0.3673, 0.25], ["P", "8d", 0.1387, 0.1814, 0.0058], ["P", "8d", 0.1482, 0.4645, 0.5111], ["O", "8d", 0.0625, 0.1986, 0.1358], ["O", "8d", 0.067, 0.4729, 0.6336], ["O", "8d", 0.1041, 0.0906, 0.8735], ["O", "8d", 0.1203, 0.3659, 0.3772], ["O", "8d", 0.1802, 0.3577, 0.9592], ["O", "8d", 0.2442, 0.1042, 0.0802]], "relaxed_in": "r²SCAN", "starting_structure": "a calculated one from the Materials Project"}, "values": {"bulk_modulus_GPa": 51.1, "shear_modulus_GPa": 36.1, "young_modulus_GPa": 87.6, "poisson_ratio": 0.21, "elastically_stable": true, "elastic_constants_GPa": {"C11": 138, "C12": 56.7, "C13": 29.3, "C22": 92.7, "C23": 13.0, "C33": 72.1, "C44": 24.3, "C55": 39.7, "C66": 60.5}, "density_g_per_cm3": 2.53, "hydrostatic_bulk_modulus_GPa": 46.6, "bulk_modulus_bounds_GPa": [46.6, 55.6], "shear_modulus_bounds_GPa": [33.6, 38.5], "universal_anisotropy_index": 0.91, "bulk_over_shear_modulus": 1.42, "young_moduli_along_x_y_z_GPa": [96.6, 69.4, 65.9], "linear_compressibilities_along_x_y_z_per_TPa": [1.32, 8.32, 11.8], "longitudinal_sound_speed_km_per_s": 6.26, "transverse_sound_speed_km_per_s": 3.78, "mean_sound_speed_km_per_s": 4.18, "debye_temperature_K": 532, "minimum_lattice_thermal_conductivity_W_per_m_K": 1.4}, "measured": ["Measured: density 2.541 g/cm³ (orthorhombic, single crystal, calculated from X-ray cell)."], "ground_state": {"method": "r²SCAN", "program": "dft", "energy_above_hull_meV_per_atom": 1, "magnetic_order": "none"}, "run_times": {"this_property": ["r²SCAN relaxation in a fixed cell for the elastic constants, 7 runs (72 atoms, 24 k-points): from 24 s (1 step) to 2.2 min (6 steps) on 16 vCPUs (Intel Xeon), summing to 9.0 min."]}}